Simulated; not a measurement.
{"formula": "Sr2InRh3O8", "space_group": "R3m", "property": "Bader charges", "method": {"name": "r²SCAN, with Bader's analysis of the density", "program": "our DFT code", "known_error": "In our tests on over 100 crystals, our DFT code's and VASP's mean charges of an element differed by 0.01 e in the median, and by about 0.3 e at most, in perchlorates, where our DFT code's match a calculation with all the electrons."}, "notes": ["Sites are numbered by element in the order of the structure's list, and are given only where an element's atoms differ by 0.05 e or more.", "A Bader charge is not an oxidation state: in a salt it's usually smaller, and in an alloy it also counts how the atoms share the space.", "Our own script averages the atoms' charges, and gives any maximum of the density on a bond between two like atoms of a non-metal or metalloid to those atoms.", "The remaining notes are on the crystal's structure and ground state.", "The gap of an oxide of Zn, Cd, In or tetravalent Sn in r²SCAN is often half the real one."], "structure": {"cell": {"a": 6.311, "c": 17.296}, "sites": [["Sr", "3a", 0, 0, 0], ["Sr", "3a", 0, 0, 0.3423], ["In", "3a", 0, 0, 0.5177], ["Rh", "9b", 0.1642, 0.8358, 0.8264], ["O", "3a", 0, 0, 0.2114], ["O", "3a", 0, 0, 0.7716], ["O", "9b", 0.1663, 0.8337, 0.1006], ["O", "9b", 0.1799, 0.8201, 0.559]], "relaxed_in": "r²SCAN", "starting_structure": "a calculated one from the Alexandria database"}, "values": {"mean_charges_e": {"Sr": 1.61, "In": 1.89, "Rh": 1.3, "O": -1.12}, "charges_of_unlike_sites_e": {"O1": -1.08, "O2": -0.94, "O3": -1.19, "O4": -1.14}, "mean_basin_volumes_Å3": {"Sr": 18.7, "In": 12.8, "Rh": 12.8, "O": 13.7}}, "ground_state": {"method": "r²SCAN", "program": "our DFT code", "energy_above_hull_meV_per_atom": 92, "magnetic_order": "none"}, "run_times": {"this_property": ["Our DFT code, r²SCAN single point with Bader charges (14 atoms, 6×6×6 k-mesh): 25 s on 4 vCPUs (AMD EPYC)."]}}